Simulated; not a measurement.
{"formula": "AgBi2S3F", "space_group": "P2_1/m", "property": "refractive index and optical absorption", "method": {"name": "r²SCAN with spin–orbit coupling, by independent particles, with the shift that would give HSE06's gap without the coupling, and without excitons, local fields or phonons", "program": "dft", "known_error": "In our tests it missed 15 measured gaps of compounds of Tl, Pb or Bi by 0.4 eV on average, mostly too low, and eight refractive indices were 4% too high."}, "notes": ["Each transition is smeared by 0.1 eV, which limits how well an onset is placed.", "The remaining notes are on the crystal's structure and ground state.", "r²SCAN puts Cu's and Ag's filled d levels too high, so such a compound's gap is typically 0.6 to 1.1 eV too narrow, and can close.", "With spin–orbit coupling a gap in r²SCAN is usually too narrow, so it needn't be nearer the real one than the gap without."], "caution": "Some of these results are doubtful; see the notes after them.", "values": {"refractive_index_at_long_wavelengths": 3.31, "electronic_permittivity": 10.9, "refractive_index_at_589_nm": 4.32, "refractive_index_at_589_nm_by_polarisation": {"at 51° from a": 3.57, "along b": 4.33, "at 35° from c": 4.97}, "birefringence_at_long_wavelengths": 0.573, "birefringence_at_589_nm": 1.404, "abbe_number": null, "onset_of_direct_absorption_at_1_per_μm_eV": 1.68, "onset_above_band_gap_eV": 0.39, "onset_of_direct_absorption_at_10_per_μm_eV": 2.01, "direct_absorption_at_589_nm_per_μm": 14, "efficiency_of_an_ideal_solar_cell_0.5_μm_thick_by_direct_absorption_percent": 22.5}, "structure": {"cell": {"a": 7.356, "b": 3.955, "c": 10.937, "beta": 106.15}, "sites": [["Ag", "2e", 0.0375, 0.25, 0.4048], ["Bi", "2e", 0.2139, 0.25, 0.947], ["Bi", "2e", 0.5115, 0.25, 0.3357], ["S", "2e", 0.0447, 0.25, 0.1463], ["S", "2e", 0.23, 0.25, 0.682], ["S", "2e", 0.7007, 0.25, 0.5736], ["F", "2e", 0.6109, 0.25, 0.9477]], "relaxed_in": "r²SCAN", "starting_structure": "a calculated one from the Open Quantum Materials Database"}, "ground_state": {"method": "r²SCAN", "program": "dft", "energy_above_hull_meV_per_atom": 48, "magnetic_order": "none"}, "notes_on_the_results": {"notes": ["Every transition is moved up by 0.48 eV, which without the coupling would make the least direct gap 2.01 eV, as in HSE06. The coupling narrows r²SCAN's least direct gap by 0.53 eV, to 1.00 eV, which the shift makes 1.49 eV. It narrows r²SCAN's band gap by 0.18 eV, and the same change turns the 1.47 eV in HSE06 into 1.29 eV.", "Some polarisation reaches 1 per μm at 1.58 eV, and at 1.78 eV all of them do, a spread of 0.20 eV. The first polarisation lies at 22° from c and the last at 50° from a, 78° apart.", "Up to 8 eV, the mean ε₂, smoothed by 0.1 eV, has a peak of 14 at 2.8 eV.", "Light of 589 nm lies above the direct gap, so the index there is the real part of a complex one, which we haven't tested and which can change fast with the wavelength. The mean index rises by 0.0561 from 656 to 486 nm, for an Abbe number of 59.2, which doesn't count, since the crystal absorbs at or near those wavelengths.", "Sunlight (AM1.5G) offers 36.1 mA/cm² above the band gap of 1.29 eV, of which a film 500 nm thick on a mirror, with no reflection at its front, absorbs 24.8 by direct transitions. With only the radiative loss of a perfect absorber with that gap, a film's efficiency would be 22.5%.", "Without the coupling, by the same functional and shift, absorption would reach 1 per μm at 2.19 eV, which is 0.72 eV above its band gap of 1.47 eV; the spread between polarisations would be 0.20 eV; at 589 nm the absorption would be 0.59 per μm and the index 3.69; a film's efficiency would be 12.2%."]}, "run_times": {"this_property": ["r²SCAN single point (14 atoms, 30 k-points): 11 s on 4 vCPUs (AMD EPYC).", "HSE06 single point with band energies (14 atoms, 48 k-points, bands at 7 k-points): 37 s on 16 vCPUs (AMD EPYC).", "r²SCAN+SOC single point with band energies (14 atoms, 30 k-points, with a search for the band edges over many further k-points): 15 s on 16 vCPUs (AMD EPYC).", "r²SCAN+SOC single point with independent-particle optics (14 atoms, 120 k-points, 960-point k-mesh for the optics, 264 bands): 8.8 min on 16 vCPUs (AMD EPYC).", "r²SCAN single point with independent-particle optics (14 atoms, 120 k-points, 960-point k-mesh for the optics, 132 bands): 57 s on 16 vCPUs (AMD EPYC).", "r²SCAN single point with independent-particle optics (14 atoms, 60 k-points, 30-point k-mesh for the optics, 132 bands, k·p interpolation between the k-points): 69 s on 4 vCPUs (AMD EPYC).", "Together these used 2.9 vCPU-hours."]}}